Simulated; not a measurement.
{"formula": "ScAg2Au", "space_group": "I-4m2", "property": "plasma frequency and Fermi velocity", "method": {"name": "r²SCAN", "program": "The DFT code and BoltzTraP2 26.3.1", "known_error": "In our tests on 28 metals, its plasma frequencies missed the measured ones by 13% in the median and were mostly too high, most of all in the magnets Fe and FeSn, at 1.7 and 2.6 times the measured."}, "notes": ["BoltzTraP2 interpolated the bands from 301 irreducible k-points. The sums over the Fermi surface are at 300 K, without spin–orbit coupling. The plasma frequency is Drude's, unscreened. All electrons are taken to have one mean free path λ, which isn't calculated. Correlations that make electrons heavier are left out."], "values": {"plasma_frequency_eV": 4.86, "rms_fermi_velocity_1e5_m_per_s": 6.11, "resistivity_times_mean_free_path_1e-16_ohm_m2": 13.7, "lowest_plasma_frequency_eV": 3.93, "highest_plasma_frequency_eV": 5.27, "resistivity_times_mean_free_path_along_best_axis_1e-16_ohm_m2": 12.0, "resistivity_times_mean_free_path_along_worst_axis_1e-16_ohm_m2": 19.3}, "structure": {"cell": {"a": 4.254, "c": 7.963}, "sites": [["Sc", "2a", 0, 0, 0], ["Ag", "2b", 0, 0, 0.5], ["Ag", "2c", 0, 0.5, 0.25], ["Au", "2d", 0, 0.5, 0.75]], "relaxed_in": "r²SCAN", "starting_structure": "a calculated one from the Alexandria database"}, "ground_state": {"method": "r²SCAN", "program": "dft", "energy_above_hull_meV_per_atom": 73, "magnetic_order": "none"}, "notes_on_the_results": {"notes": ["The plasma frequency is 5.27 eV in the ab plane and 3.93 along c, with a root mean square of 4.86. On their own k-mesh, these sums have 0.44 states per eV and atom at the Fermi level.", "The resistivity times λ is 12.0 × 10⁻¹⁶ Ω m² in the ab plane and 19.3 along c, with a harmonic mean of 13.7."]}, "run_times": {"this_property": ["r²SCAN single point with band energies, 3 runs (4 atoms, 600 k-points): from 19 s (bands at 100 k-points) to 40 s (bands at 320 k-points) on 4 vCPUs (Intel Xeon), summing to 91 s.", "BoltzTraP2, band interpolation and Boltzmann transport, 2 runs (4 atoms, 4 bands): 8 s (100 irreducible k-points) and 8 s (301 irreducible k-points) on 4 vCPUs (AMD EPYC).", "Together these used 7.1 vCPU-minutes."]}}